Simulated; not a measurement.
{"formula": "Tl2HgSn3Br8", "space_group": "R3m", "property": "relaxed structure and formation energy", "method": {"name": "r²SCAN+rVV10", "program": "our DFT code"}, "notes": ["A learned potential took the relaxation's first steps, and DFT finished it. No distortion of lower symmetry was looked for, except any that an order of spins or orbitals brings, so the crystal may be unstable against one.", "The values with spin–orbit coupling rest on a further run, with no atom moved. All the others leave it out. In our tests on six compounds, our DFT code and VASP differed by 0.01 eV per atom on average in the coupling's effect on the formation energy.", "The hull is built from a list of measured and predicted phases of these elements, in the same method. Most of those were relaxed by a learned potential and then loosely by DFT, which in a few left the potential's cell as it was.", "Without spin–orbit coupling, which lowers free atoms of Tl, Pb, Bi and Po, the cohesive energy is too high.", "A label such as Tl1 counts that element's sites, in the structure's order.", "Our list of phases has no other structure of this formula, so none was compared.", "Without spin–orbit coupling, the gap in r²SCAN+rVV10 of a halide of Tl or Pb is typically about 10% too narrow.", "With spin–orbit coupling a gap in r²SCAN+rVV10 is usually too narrow, so it needn't be nearer the real one than the gap without."], "values": {"formation_energy_eV_per_atom": -0.688, "energy_above_hull_meV_per_atom": 138, "cohesive_energy_eV_per_atom": 2.67, "band_gap_eV": 2.32, "gap_is_direct": true, "least_direct_gap_eV": 2.32, "density_g_per_cm3": 4.88, "volume_Å3_per_atom": 39.0, "magnetic_order": "none", "formation_energy_with_spin_orbit_eV_per_atom": -0.651, "band_gap_with_spin_orbit_eV": 2.07, "least_direct_gap_with_spin_orbit_eV": 2.07, "dimensions_of_bonding": 3, "is_polar": true, "nearest_neighbours_Å": {"Sn–Br": 2.85, "Tl–Br": 3.06, "Hg–Br": 3.35}, "neighbours": {"Tl1": "3 Br at 3.21 Å [TlBr₃ trigonal pyramid]", "Tl2": "4 Br (3 at 3.06 and 1 at 3.31 Å) [TlBr₄, with angles of 90 and 125°]", "Hg": "4 Br (1 at 3.35 and 3 at 3.45 Å) [HgBr₄, with angles of 79 and 133°]", "Sn": "6 Br at 2.85 to 3.13 Å [SnBr₆ octahedron, angles 81 to 95°]", "Br1": "3 Sn at 3.05 Å and 1 Tl at 3.31 Å", "Br2": "3 Sn at 2.93 Å and 1 Hg at 3.35 Å", "Br3": "2 Tl at 3.06 and 3.21 Å and 2 Sn at 3.13 Å", "Br4": "2 Sn at 2.85 Å (94° apart) and 1 Hg at 3.45 Å"}, "lowest_mixture_of_other_formulas": [{"formula": "TlSn2Br5", "space_group": "I4/mcm", "share_of_atoms": 0.8, "formation_energy_eV_per_atom": -0.884, "structure_is_from": "the Materials Project"}, {"formula": "Tl3SnBr5", "space_group": "P2_12_12_1", "share_of_atoms": 0.129, "formation_energy_eV_per_atom": -0.927, "structure_is_by_analogy": true}, {"formula": "Hg", "share_of_atoms": 0.071}], "energy_above_that_mixture_meV_per_atom": 138}, "structure": {"cell": {"a": 8.393, "c": 26.849}, "sites": [["Tl", "3a", 0, 0, 0], ["Tl", "3a", 0, 0, 0.3495], ["Hg", "3a", 0, 0, 0.6374], ["Sn", "9b", 0.1661, 0.8339, 0.8239], ["Br", "3a", 0, 0, 0.2261], ["Br", "3a", 0, 0, 0.7623], ["Br", "9b", 0.1612, 0.8388, 0.0819], ["Br", "9b", 0.1739, 0.8261, 0.5499]], "relaxed_in": "r²SCAN+rVV10", "before_relaxation": {"source": "a calculated one from the Alexandria database", "space_group": "R3m", "cell": {"a": 8.827, "c": 26.563}, "sites": [["Tl", "3a", 0, 0, 0], ["Tl", "3a", 0, 0, 0.3534], ["Hg", "3a", 0, 0, 0.6304], ["Sn", "9b", 0.163, 0.837, 0.8216], ["Br", "3a", 0, 0, 0.2197], ["Br", "3a", 0, 0, 0.7595], ["Br", "9b", 0.1578, 0.8422, 0.0817], ["Br", "9b", 0.18, 0.82, 0.5477]]}}, "notes_on_the_results": {"notes": ["Through its 3 Br, Tl1 shares edges with 3 Sn, and corners with 3 Tl (Tl–Br–Tl 102°). Through its 4 Br, Tl2 shares corners with 3 Tl (Tl–Br–Tl 102°) and 9 Sn. Through its 4 Br, Hg shares corners with 9 Sn. Through its 6 Br, Sn shares edges with 1 Tl and 4 Sn, and corners with 3 Tl and 3 Hg.", "The formation energy is relative to hcp Tl, solid Hg, grey Sn and solid Br₂.", "No moments survive from a start with parallel spins.", "The band gap is direct, at Γ."], "on_the_method": {"known_error": "On compounds with a large volume per atom in our tests, it missed measured formation enthalpies by 0.06 eV per atom and volumes by 1.7% on average. Its competing phases and elements may have used any of our builds. Put on one zero, their energies agreed within 0.13 meV per atom in nine of ten, but about one magnetic run in fifty ended in another state."}}, "run_times": {"relaxation_and_ground_state": ["The learned potential PET-MAD, first guess at the structure, which DFT may not use (14 atoms): 18 s on 4 vCPUs (AMD EPYC).", "Our DFT code, r²SCAN+rVV10 single point, 2 runs (14 atoms): 9 s (16 k-points) and 31 s (25 k-points, spin-polarised) on 4 vCPUs (Intel Xeon).", "Our DFT code, r²SCAN+rVV10 relaxation, 2 runs (14 atoms): 15 s (108 k-points, 2 steps) and 21 s (25 k-points, 9 steps) on 16 vCPUs (Intel Xeon).", "Our DFT code, r²SCAN+rVV10 single point with band energies (14 atoms, 25 k-points, bands at 28 k-points): 15 s on 16 vCPUs (Intel Xeon).", "Our DFT code, r²SCAN+rVV10 single point with band energies (14 atoms, 25 k-points, bands at 3 k-points): 11 s on 4 vCPUs (Intel Xeon).", "Our DFT code, r²SCAN+rVV10+SOC single point with band energies, 2 runs (14 atoms, 16 k-points): 15 s (bands at 9 k-points) and 33 s (with a search for the band edges over many further k-points) on 16 vCPUs (Intel Xeon).", "Together these used 31 vCPU-minutes."]}}